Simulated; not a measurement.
{"formula": "LiSr2TcH6", "space_group": "P-3m1", "property": "band gap under pressure", "method": {"name": "r²SCAN, from cells of slightly less and more volume with the shape and atoms relaxed, at 0 K", "program": "dft", "known_error": "In our tests of r²SCAN on nine mostly stiff crystals without moments, the gap's dE/d ln V was on average 1.0 eV from the measured one and its dE/dP 7 meV per GPa, though a soft crystal's error per GPa can be many times that."}, "notes": ["The remaining notes are on the crystal's structure and ground state.", "The gap in r²SCAN is typically 20 to 30% too narrow, by our tests."], "caution": "The crystal's structure or ground state is in some doubt; see the notes after the results.", "structure": {"cell": {"a": 5.345, "c": 4.859}, "sites": [["Li", "1a", 0, 0, 0], ["Sr", "2d", "1/3", "2/3", 0.2805], ["Tc", "1b", 0, 0, 0.5], ["H", "6i", 0.1575, 0.8425, 0.7201]], "relaxed_in": "r²SCAN", "starting_structure": "a calculated one from the Alexandria database"}, "values": {"gap_slope_with_pressure_meV_per_GPa": 55.9, "gap_slope_with_log_volume_eV": -2.05, "least_direct_gap_slope_with_log_volume_eV": -1.7, "hydrostatic_bulk_modulus_GPa": 36.7}, "ground_state": {"method": "r²SCAN", "program": "dft", "energy_above_hull_meV_per_atom": 36, "band_gap_eV": 1.99, "magnetic_order": "none"}, "notes_on_the_results": {"notes": ["With 2% less and more volume (steps of 0.02 in ln V), and the shape and atoms relaxed, the pressure changes by +0.76 and −0.71 GPa, which is a bulk modulus of 36.7 GPa. Each 1% of volume changes a by 0.27% and c by 0.46%.", "The r²SCAN gap changes by +42 meV when squeezed and by −40 meV when stretched, so dE/d ln V is −2.05 eV and dE/dP is 55.9 meV per GPa.", "The least direct gap changes by +35 meV when squeezed and by −33 meV when stretched, so its dE/d ln V is −1.70 eV and its dE/dP is 46.4 meV per GPa.", "The remaining notes are on the crystal's structure and ground state.", "The crystal lies 36 meV per atom above another structure of this formula, one from our own calculations in space group Fm-3m."]}, "run_times": {"this_property": ["r²SCAN relaxation in a fixed cell, 5 runs (10 atoms, 384 k-points): from 4 s (1 step) to 8 s (5 steps) on 16 vCPUs (Intel Xeon), summing to 29 s.", "r²SCAN single point with band energies, 3 runs (10 atoms, 5×5×5 k-mesh, bands at 41 k-points): 14 s each on 4 vCPUs (Intel Xeon), summing to 42 s.", "Together these used 11 vCPU-minutes."]}}